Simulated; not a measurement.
{"formula": "Cs2HgBrCl3", "space_group": "Immm", "property": "relaxed structure and formation energy", "method": {"name": "r²SCAN+rVV10", "program": "dft"}, "notes": ["A learned potential took the relaxation's first steps, and DFT finished it. No distortion of lower symmetry was looked for, except any that an order of spins or orbitals brings, so the crystal may be unstable against one.", "The values with spin–orbit coupling rest on a further run, with no atom moved. All the others leave it out.", "The hull is built from a list of measured and predicted phases of these elements, in the same method. Most of those were relaxed by a learned potential and then loosely by DFT, which in a few left the potential's cell as it was.", "A label such as Cl1 counts that element's sites, in the structure's order.", "The formation energy is relative to bcc Cs, solid Hg, solid Br₂ and Cl₂ molecules.", "Our list of phases has no other structure of this formula, so none was compared.", "The gap of a halide in r²SCAN+rVV10 is typically 25 to 35% too narrow, by our tests."], "structure": {"cell": {"a": 5.377, "b": 5.48, "c": 16.886}, "sites": [["Cs", "4i", 0, 0, 0.358], ["Hg", "2a", 0, 0, 0], ["Br", "2d", 0.5, 0, 0.5], ["Cl", "2b", 0, 0.5, 0.5], ["Cl", "4i", 0, 0, 0.1563]], "relaxed_in": "r²SCAN+rVV10", "before_relaxation": {"source": "a calculated one from the Alexandria database", "space_group": "Immm", "cell": {"a": 5.565, "b": 5.658, "c": 17.032}, "sites": [["Cs", "4i", 0, 0, 0.3595], ["Hg", "2a", 0, 0, 0], ["Br", "2d", 0.5, 0, 0.5], ["Cl", "2b", 0, 0.5, 0.5], ["Cl", "4i", 0, 0, 0.1551]]}}, "values": {"formation_energy_eV_per_atom": -1.65, "energy_above_hull_meV_per_atom": 25, "cohesive_energy_eV_per_atom": 2.75, "band_gap_eV": 1.47, "gap_is_direct": false, "least_direct_gap_eV": 2.82, "density_g_per_cm3": 4.36, "volume_Å3_per_atom": 35.54, "magnetic_order": "none", "formation_energy_with_spin_orbit_eV_per_atom": -1.646, "band_gap_with_spin_orbit_eV": 1.42, "least_direct_gap_with_spin_orbit_eV": 2.75, "dimensions_of_bonding": 3, "is_polar": false, "nearest_neighbours_Å": {"Hg–Cl": 2.64, "Hg–Br": 2.74, "Cs–Cl": 3.41}, "neighbours": {"Cs": "7 Cl (1 at 3.41, 2 at 3.64 and 4 at 3.85 Å) and 2 Br at 3.60 Å", "Hg": "4 Cl (2 at 2.64 and 2 at 2.69 Å) and 2 Br at 2.74 Å [HgCl₄Br₂ octahedron]", "Br": "2 Hg at 2.74 Å (180° apart) and 4 Cs at 3.60 Å", "Cl1": "2 Hg at 2.69 Å (180° apart) and 4 Cs at 3.64 Å", "Cl2": "1 Hg at 2.64 Å and 5 Cs (1 at 3.41 and 4 at 3.85 Å)"}, "lowest_mixture_of_other_formulas": [{"formula": "Cs2HgCl4", "space_group": "I4/mmm", "share_of_atoms": 0.5, "formation_energy_eV_per_atom": -1.745, "structure_is_by_analogy": true}, {"formula": "Cs2HgBr2Cl2", "space_group": "I4/mmm", "share_of_atoms": 0.5, "formation_energy_eV_per_atom": -1.606, "structure_is_from": "Alexandria"}], "energy_above_that_mixture_meV_per_atom": 25}, "notes_on_the_results": {"notes": ["Through its 2 Br and 4 Cl, Hg shares corners with 4 Hg (Hg–Cl/Br–Hg 180°). That count leaves out Cs.", "No moments survive from a start with parallel spins.", "The band gap is indirect, from the zone-boundary point k = (0.5, 0.5, 0) to Γ. The least direct gap lies at Γ. Here k is in the reciprocal axes of the conventional cell."], "on_the_method": {"known_error": "On compounds with a large volume per atom in our tests, it missed measured formation enthalpies by 0.06 eV per atom and volumes by 1.7% on average. Its competing phases and elements may have used any of our builds. Put on one zero, their energies agreed within 0.13 meV per atom in nine of ten, but about one magnetic run in fifty ended in another state."}}, "run_times": {"relaxation_and_ground_state": ["The learned potential PET-MAD, first guess at the structure, which DFT may not use (7 atoms): 8 s on 4 vCPUs (Intel Xeon).", "r²SCAN+rVV10 single point, 2 runs (7 atoms): 6 s (24 k-points) and 12 s (36 k-points, spin-polarised) on 4 vCPUs (Intel Xeon).", "r²SCAN+rVV10 relaxation (7 atoms, 36 k-points, 7 steps): 19 s on 4 vCPUs (Intel Xeon).", "r²SCAN+rVV10 relaxation (7 atoms, 147 k-points, 4 steps): 11 s on 16 vCPUs (Intel Xeon).", "r²SCAN+rVV10 single point with band energies, 3 runs (7 atoms, 36 k-points): from 10 s (bands at 24 k-points) to 17 s (bands at 63 k-points) on 4 vCPUs (Intel Xeon), summing to 37 s.", "r²SCAN+rVV10+SOC single point with band energies (7 atoms, 24 k-points, bands at 10 k-points): 11 s on 16 vCPUs (Intel Xeon).", "Together these used 11 vCPU-minutes."]}}